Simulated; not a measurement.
{"formula": "Al3C", "space_group": "R-3m", "property": "relaxed structure and formation energy", "method": {"name": "r²SCAN", "program": "dft", "known_error": "On alloys and other crystals with few anions or none in our tests, it missed measured formation enthalpies by 0.05 eV per atom and volumes by 1.5% on average. Its competing phases and elements may have used one too. Put on one zero, their energies agreed within 0.13 meV per atom in nine of ten, but about one magnetic run in fifty ended in another state."}, "notes": ["A learned potential took the relaxation's first steps, and DFT finished it. No distortion of lower symmetry was looked for, except any that an order of spins or orbitals brings, so the crystal may be unstable against one.", "The hull is built from a list of measured and predicted phases of these elements, in the same method. Most of those were relaxed by a learned potential and then loosely by DFT, which in a few left the potential's cell as it was.", "The states at the Fermi level are averaged over about 0.1 eV.", "A label such as Al1 counts that element's sites, in the structure's order.", "The formation energy is relative to fcc Al and graphite.", "Our list of phases has no other structure of this formula, so none was compared."], "structure": {"cell": {"a": 3.049, "c": 19.886}, "sites": [["Al", "3a", 0, 0, 0], ["Al", "6c", 0, 0, 0.219], ["C", "3b", 0, 0, 0.5]], "relaxed_in": "r²SCAN", "before_relaxation": {"source": "a calculated one from the Alexandria database", "space_group": "R-3m", "cell": {"a": 3.064, "c": 20.015}, "sites": [["Al", "3a", 0, 0, 0], ["Al", "6c", 0, 0, 0.2191], ["C", "3b", 0, 0, 0.5]]}}, "values": {"formation_energy_eV_per_atom": -0.009, "energy_above_hull_meV_per_atom": 119, "cohesive_energy_eV_per_atom": 4.61, "band_gap_eV": 0.0, "states_at_fermi_level_per_eV_per_atom": 0.25, "unenhanced_sommerfeld_coefficient_mJ_per_K2_per_mol_of_atoms": 0.58, "density_g_per_cm3": 2.89, "volume_Å3_per_atom": 13.34, "magnetic_order": "none", "dimensions_of_bonding": 3, "is_polar": false, "nearest_neighbours_Å": {"Al–C": 2.05, "Al–Al": 2.73}, "neighbours": {"Al1": "12 Al (6 at 2.87 and 6 at 3.05 Å) [cuboctahedron]", "Al2": "3 C at 2.05 Å and 6 Al (3 at 2.73 and 3 at 2.87 Å)", "C": "6 Al at 2.05 Å [CAl₆ octahedron, angles 84 to 96°]"}, "lowest_mixture_of_other_formulas": [{"formula": "Al4C3", "space_group": "R-3m", "share_of_atoms": 0.583, "formation_energy_eV_per_atom": -0.22, "structure_is_from": "the Materials Project"}, {"formula": "Al", "share_of_atoms": 0.417}], "energy_above_that_mixture_meV_per_atom": 119}, "notes_on_the_results": {"notes": ["Through its 3 C, Al2 shares edges with 3 Al, and corners with 9 Al (Al–C–Al 96 to 180°).", "No moments survive from a start with parallel spins."]}, "run_times": {"relaxation_and_ground_state": ["The learned potential PET-MAD, first guess at the structure, which DFT may not use (4 atoms): 17 s on 4 vCPUs (AMD EPYC).", "r²SCAN single point, 3 runs (4 atoms): from 3 s (722 k-points, light settings) to 8 s (256 k-points, spin-polarised) on 4 vCPUs, summing to 15 s.", "r²SCAN relaxation, 3 runs (4 atoms, 6 steps): from 4 s (784 k-points) to 10 s (4,624 k-points) on 4 vCPUs, summing to 20 s.", "r²SCAN single point with band energies (4 atoms, 1,024 k-points, bands at 438 k-points): 8 s on 4 vCPUs (Intel Xeon 6975P-C).", "Together these used 4.0 vCPU-minutes."]}}